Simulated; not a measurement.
{"formula": "CoSb3", "space_group": "Im-3", "property": "lattice thermal conductivity", "of": {"temperature_K": 600}, "method": {"name": "the phonons' Boltzmann equation with three-phonon, four-phonon and isotope scattering, and wave-like tunnelling between branches, on forces from r²SCAN", "program": "The DFT code, phono3py 4.13 and FourPhonon 1.3, with our own scripts for the force constants and the isotopes' scattering", "known_error": "In our test of r²SCAN near 300 K on 44 crystals that are bonded in three dimensions, it lay typically 13% above single crystals' measured values and 50% above polycrystals', and one in ten was off by a factor of 2. Our tests used an earlier version of our scripts."}, "notes": ["The conductivity is a mean over directions, for the perfect lattice as it is at 0 K, whether or not that survives to this temperature.", "The force constants were fitted to the forces in 54 randomly displaced supercells, with Born charges found by perturbation theory with r²SCAN.", "The strongest bonds set the cubic forces' share, which says little of a loosely held atom.", "The carriers' medians are weighted by the heat that each mode carries, and that of the free path needn't be the product of the other two. These medians follow whichever modes still carry the heat, so more scattering can raise them.", "Branches are counted from the lowest at each wavevector.", "The phonons' mesh has 343 wavevectors, and a listed mode's share of the heat is that of all its equivalent wavevectors together. The modes nearest Γ also stand for the longer waves that the mesh misses, so their shares, and those of the lowest frequencies, depend on the mesh.", "Tunnelling between branches is in the conductivity, and is left out of the shares of the heat and of the medians.", "The grains' walls are taken to scatter every phonon.", "Wavevectors q are in the reciprocal axes of the conventional cell.", "The values leave out spin–orbit coupling."], "caution": "The crystal's structure or ground state is in some doubt; see the notes after the results.", "structure": {"cell": {"a": 9.056}, "sites": [["Co", "8c", 0.25, 0.25, 0.25], ["Sb", "24g", 0, 0.1586, 0.334]], "relaxed_in": "r²SCAN", "starting_structure": "a measured one from the Crystallography Open Database"}, "values": {"conductivity_W_per_m_K": 6.0, "isotopically_pure_conductivity_W_per_m_K": 6.0, "conductivity_in_100_nm_grains_W_per_m_K": 3.2, "frequency_below_which_heat_is_carried_in_100_nm_grains_cm-1": {"50%": 56, "90%": 129}, "percent_of_heat_by_the_lowest_three_branches_in_100_nm_grains": 70, "lattice_thermal_diffusivity_mm2_per_s": 3.4, "isochoric_heat_capacity_MJ_per_m3_K": 1.76, "heat_carriers": {"median_free_path_nm": 97, "median_speed_km_per_s": 2.5, "median_lifetime_ps": 32, "percent_of_heat_capacity_that_carries_half_the_heat": 0.78}, "frequency_below_which_heat_is_carried_cm-1": {"50%": 45, "90%": 96}, "percent_of_heat_by_frequency_cm-1": {"0 to 40": 44, "40 to 60": 32, "60 to 80": 11, "80 to 100": 4, "100 to 120": 2, "120 to 140": 3, "over 140": 4}, "percent_of_heat_by_branch": {"1": 29, "2": 23, "3": 32, "4": 2, "5": 1, "6": 1, "7 to 48": 12}, "modes_that_carry_the_most_heat": [{"branch": 3, "at": "q = (1/7, 1/7, 0)", "equivalent_wavevectors": 12, "frequency_cm-1": 35, "speed_km_per_s": 4.6, "lifetime_ps": 64, "percent_of_heat": 16.1}, {"branch": 3, "at": "q = (2/7, 1/7, 1/7)", "equivalent_wavevectors": 24, "frequency_cm-1": 59, "speed_km_per_s": 4.0, "lifetime_ps": 24, "percent_of_heat": 7.0}, {"branch": 1, "at": "q = (1/7, 1/7, 0)", "equivalent_wavevectors": 12, "frequency_cm-1": 20, "speed_km_per_s": 2.6, "lifetime_ps": 82, "percent_of_heat": 6.9}, {"branch": 1, "at": "q = (2/7, 1/7, 1/7)", "equivalent_wavevectors": 24, "frequency_cm-1": 36, "speed_km_per_s": 2.6, "lifetime_ps": 40, "percent_of_heat": 4.8}, {"branch": 2, "at": "q = (2/7, 1/7, 1/7)", "equivalent_wavevectors": 24, "frequency_cm-1": 38, "speed_km_per_s": 2.7, "lifetime_ps": 36, "percent_of_heat": 4.7}, {"branch": 2, "at": "q = (1/7, 1/7, 0)", "equivalent_wavevectors": 12, "frequency_cm-1": 24, "speed_km_per_s": 3.1, "lifetime_ps": 34, "percent_of_heat": 3.8}, {"branch": 3, "at": "q = (2/7, 0, 0)", "equivalent_wavevectors": 6, "frequency_cm-1": 52, "speed_km_per_s": 4.4, "lifetime_ps": 31, "percent_of_heat": 3.0}, {"branch": 1, "at": "q = (2/7, 2/7, 0)", "equivalent_wavevectors": 12, "frequency_cm-1": 39, "speed_km_per_s": 2.4, "lifetime_ps": 58, "percent_of_heat": 2.8}], "heat_capacity_weighted_anharmonic_linewidth_percent_of_frequency": 0.9, "cubic_forces_at_classical_thermal_displacements_percent_of_harmonic": 20, "four_phonon_percent_of_heat_carrying_phonons_scattering": 6, "tunnelling_percent_of_conductivity": 3}, "measured": ["The measured thermal conductivity of the lattice is 10 W/(m K) (quoted by Toberer et al., Journal of Materials Chemistry, 2011).", "Defects scatter too, so a real sample's value tends to lie below a perfect crystal's."], "ground_state": {"method": "r²SCAN", "program": "dft", "energy_above_hull_meV_per_atom": 0, "magnetic_order": "none"}, "notes_on_the_results": {"notes": ["The isotopes' scattering is by Tamura's formula, with each atom's density of modes from our own sum over 20,833 wavevectors, in place of phono3py's widths. The Boltzmann equation's time includes two further solutions that were made as checks.", "The conductivity may not be converged, since the mesh of phonons has only 343 wavevectors.", "The conductivity would be 7% higher without four-phonon scattering, and 1% lower in the relaxation-time approximation.", "Our own correction for the longest sound waves, which phono3py's mesh samples poorly, gives 16% of the conductivity.", "Tunnelling isn't calculated again for the mean values without four-phonon scattering, with one isotope of each element and in grains, but is held at 0.17 W/(m K).", "By the fitted force constants, the lowest optical mode at Γ is 81 cm⁻¹, with 99% of its kinetic energy on Sb; and the lowest mode of the waves that double the cell, at H, is 57 cm⁻¹, with 91% of its kinetic energy on Sb.", "A separate calculation of its harmonic spectrum, by frozen waves, found no imaginary mode at its own wavevectors.", "The remaining notes are on the crystal's structure and ground state.", "In r²SCAN, a gap as narrow as this crystal's is often half the real one, or less."]}, "run_times": {"this_property": ["Drawing of randomly displaced supercells: 3 s on 4 vCPUs (Intel Xeon).", "r²SCAN single point, 42 runs: from 71 s (48 atoms, 16 k-points) to 12 min (80 atoms, 16 k-points) on 4 vCPUs, summing to 2.7 h.", "r²SCAN single point, 9 runs: from 23 s (64 atoms, 2×2×2 k-mesh) to 2.9 min (80 atoms, 36 k-points) on 16 vCPUs, summing to 14 min.", "r²SCAN single point, 7 runs: from 4 s (80 atoms, 2×2×2 k-mesh) to 5 s (80 atoms, 16 k-points) on one H100 GPU, summing to 29 s.", "r²SCAN DFPT permittivity and Born charges with their ground state (16 atoms, 5×5×5 k-mesh, 9×9×9 k-mesh for the density and further k-points of its own for the field's response): 7 s on one H100 GPU.", "phono3py and FourPhonon, phonon Boltzmann transport with three-phonon scattering and randomly sampled four-phonon processes, after a fit of force constants to given forces (16 atoms, 343 three-phonon q-points): 88 s on 16 vCPUs (AMD EPYC).", "Together these used 15 vCPU-hours and 35 s of an H100."]}}